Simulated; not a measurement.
{"formula": "Ta3N5", "space_group": "Cmcm", "property": "a dopant's or impurity's charge states, levels and formation energy", "of": {"defect": "Ca on Ta's site", "site": ["Ta", "4c", 0, 0.1966, 0.25]}, "series": ["Guests on Ta's site in Ta3N5 (Cmcm)", "Ca on Ta's site in different crystals"], "results": {"r²SCAN": {"method": {"name": "r²SCAN supercell at one k-point, searched from several starting structures in PBEsol, corrected for its size, and set against HSE06's band edges, with the energies of the states that are stable or nearly so from a larger supercell of 160 atoms", "program": "VASP 6.6.1 for the supercells and the alignment of the band edges, and our DFT code for the host's permittivities, gap in HSE06 and competing phases, with our own scripts for the search, the relaxations and the size correction", "known_error": "As it's run here, against 16 measured levels of s and p elements on a site (12 in Si or Ge), this method was 0.09 eV off on average, or 7% of the gap (34% at worst), where guessing mid-gap is 31% off. That passed our mark. It gave no value for 2 more. The tests of the method as it's run here weren't blind: the calculation, and our rules for which values count, were refined after results on those cases had been seen, though nothing was fitted to them. Formation energies were checked only for 8 interstitial 3d metals in Si, and were 0.43 eV (16%) from measured ones on average, and mostly too low.", "formation_energies": "They are VASP's, all lowered by 0.09 eV, which is our DFT code's difference from it on single points at a charge of −3, each with its own elements. That is because VASP's PAW files here are lighter."}, "values": {"host_band_gap_in_HSE06_eV": 2.27, "stable_charges": null, "transition_levels": [{"charges": "+1/0", "above_valence_band_eV": 0.92, "below_conduction_band_eV": 1.35}, {"charges": "0/-1", "above_valence_band_eV": null, "below_conduction_band_eV": null}, {"charges": "-1/-3", "above_valence_band_eV": null, "below_conduction_band_eV": null}], "formation_energy_with_fermi_level_at_valence_band_top_eV": {"+1": 3.74, "0": 4.66, "-1": null, "-3": 7.51}, "formation_energy_with_fermi_level_in_mid_gap_eV": 4.1, "growth_for_these_energies": {"chemical_potentials_from_elements_at_0_K_eV": {"Ca": -2.28, "Ta": -1.74}, "in_equilibrium_with": ["solid Ta₃N₄ (structure from our own calculations)", "solid CaTa₂N₄ from OQMD"]}, "unpaired_electrons": {"+1": 0, "0": 1, "-1": 0, "-3": 0}}, "bader_charges": {"method": "Bader's partition of r²SCAN's density in our DFT code, on VASP's structures and spins, in units of e. They are usually much smaller than formal charges.", "by_the_cell's_charge": {"+1": {"guest": 1.52, "atom_that_it_replaces": 2.73, "nearest_neighbours": [{"element": "N", "count": 6, "mean_charge": -1.6, "in_the_perfect_crystal": -1.63}]}, "0": {"guest": 1.51, "atom_that_it_replaces": 2.73, "nearest_neighbours": [{"element": "N", "count": 6, "mean_charge": -1.61, "in_the_perfect_crystal": -1.63}]}, "−3": {"guest": 1.46, "atom_that_it_replaces": 2.73, "nearest_neighbours": [{"element": "N", "count": 6, "mean_charge": -1.6, "in_the_perfect_crystal": -1.63}]}}}, "second_code": {"method": "Our DFT code repeated the stable states in r²SCAN as single points on VASP's structures and spins, with its own PAW files and its own energies of the elements. It then searched each for a lower electronic state, with the spin free and the atoms held. The structures, the band edges, any change in a larger supercell and any hydrogen-like estimate are taken from the first calculation, so those aren't checked.", "levels_above_valence_band": {"(+1/0)": {"VASP_eV": 0.92, "dft_eV": 0.96, "difference_as_percent_of_the_gap": 2.0}}, "formation_energy_from_the_elements_in_mid_gap": {"VASP_eV": 3.66, "dft_eV": 3.57, "difference_as_percent": -2.5}, "search_by_charge": {"+1": "It found no state more than 0.05 eV lower.", "0": "It found no state more than 0.05 eV lower.", "−3": "It found no state more than 0.05 eV lower."}}}, "HSE06": {"method": {"name": "HSE06 supercell at one k-point, with the atoms relaxed from where r²SCAN left them after a search in PBEsol, and from its own state with a further hole, and corrected for its size, with r²SCAN's changes of energy in a larger supercell of 160 atoms", "program": "Our DFT code, after the semilocal runs in VASP 6.6.1, with our own scripts for the search, the relaxations and the size correction", "known_error": "As it's run here, against 18 measured levels of s and p elements on a site (13 in Si or Ge), this method was 0.08 eV off on average, or 9% of the gap (36% at worst), and mostly too high, where guessing mid-gap is 32% off. That passed our mark. The tests of the method as it's run here weren't blind: the calculation, and our rules for which values count, were refined after results on those cases had been seen, though nothing was fitted to them."}, "values": {"host_band_gap_eV": 2.27, "stable_charges": null, "transition_levels": [{"charges": "+1/-3", "above_valence_band_eV": null, "below_conduction_band_eV": null}]}}, "DD-RSH-CAM": {"method": {"name": "DD-RSH-CAM supercell at one k-point, with the atoms relaxed from where r²SCAN left them after a search in PBEsol, and from its own state with a further hole, and corrected for its size, with r²SCAN's changes of energy in a larger supercell of 160 atoms", "program": "Our DFT code, after the semilocal runs in VASP 6.6.1, with our own scripts for the search, the relaxations and the size correction", "known_error": "As it's run here, against 16 measured levels of s and p elements on a site (13 in Si or Ge), this method was 0.10 eV off on average, or 10% of the gap (42% at worst), and mostly too high, where guessing mid-gap is 31% off. That passed our mark. It gave no value for 2 more. The tests of the method as it's run here weren't blind: the calculation, and our rules for which values count, were refined after results on those cases had been seen, though nothing was fitted to them."}, "values": {"host_band_gap_eV": 2.31, "stable_charges": null, "transition_levels": [{"charges": "+1/-3", "above_valence_band_eV": null, "below_conduction_band_eV": null}]}}}, "formation_energy_from_the_elements_in_mid_gap": {"about": "The guest comes from its element at 0 K, and any atom that it replaces returns to its own, so no compound limits their chemical potentials. The Fermi level is in the middle of HSE06's gap, and each method has its own lowest charge there. The elements have r²SCAN's structures and magnetic orders in each method, but for weak moments and moves worth under 0.05 eV, and any change that r²SCAN found in a larger supercell is added in each, unless the notes on HSE06 say otherwise. Unless it's noted otherwise, the r²SCAN and rev-vdW-DF2 values are VASP's, shifted by our DFT code's difference from it on single points in r²SCAN. The HSE06 value comes from the same code and supercells as its levels, with no dispersion forces. The rev-vdW-DF2 value comes from single points in VASP on r²SCAN's structures and spins, at each charge within 0.5 eV of the lowest in r²SCAN. HSE06's and rev-vdW-DF2's formation energies haven't been checked against measurements.", "r²SCAN": {"program": "VASP, shifted towards our DFT code", "charge": -3, "energy_eV": 3.57}, "HSE06": {"no_value": "It isn't settled in this method."}, "rev-vdW-DF2": {"program": "VASP, shifted towards our DFT code", "charge": -3, "energy_eV": 2.98}, "agreement": {"on_the_sign": "they agree", "spread_eV": 0.59, "spread_as_percent_of_the_mean_size": 18}}, "explaining_quantities": {"about": "These are for the first supercell, and the charges that came out stable, except those whose energy is only an estimate. Each functional relaxes from the last one's structure, and stops once it's predicted to gain under 8 meV more (16 in r²SCAN, after its first step), so distances may be a few hundredths of an Å off its own minimum, or still the last one's. One k-point can split bonds that should be equal, by as much as 6% for a soft centre in a narrow gap, and so a splitting of that size doesn't show a real distortion. A guest's move off its site may be false too. Orbitals are Kohn–Sham ones at the supercell's one k-point, which misses the band edges, and count from that functional's own valence-band top with no correction for the cell's charge, so they aren't transition levels. The nearest atoms needn't all be bonded.", "host_band_edges_on_r²SCAN's_structure_with_the_mean_potentials_aligned": {"r²SCAN": {"valence_band_top_eV": 0.0, "conduction_band_bottom_eV": 1.58}, "HSE06": {"valence_band_top_eV": -0.42, "conduction_band_bottom_eV": 1.85}}, "host_static_permittivity_in_r²SCAN_principal_values": [33.6, 38.1, 57.0], "r²SCAN": {"moments_and_shares": "within VASP's atomic spheres", "nearest_atoms_of_the_replaced_atom_Å": {"N": [2.04, 2.05, 2.05, 2.06, 2.14, 2.14]}, "by_charge": {"+1": {"is_settled": false, "nearest_atoms_Å": {"N": [2.32, 2.32, 2.35, 2.35, 2.45, 2.45]}, "guest_off_its_site_Å": 0.31, "largest_move_of_a_host_atom_Å": 0.77, "the_cell's_moment_μB": 0, "highest_filled_orbital": {"eV": -0.25, "percent_on_the_guest": 0}, "lowest_empty_orbital": {"eV": 0.89, "percent_on_the_guest": 0}}, "0": {"is_settled": false, "nearest_atoms_Å": {"N": [2.3, 2.3, 2.33, 2.33, 2.43, 2.43]}, "guest_off_its_site_Å": 0.27, "largest_move_of_a_host_atom_Å": 0.71, "the_cell's_moment_μB": 1, "moment_on_the_guest_μB": 0.0, "highest_filled_orbital": {"eV": 0.22, "percent_on_the_guest": 0}, "lowest_empty_orbital": {"eV": 1.4, "percent_on_the_guest": 0}}, "-3": {"is_settled": false, "no_atom_moved_in_this_functional": true, "nearest_atoms_Å": {"N": [2.19, 2.19, 2.27, 2.28, 2.34, 2.34]}, "guest_off_its_site_Å": 0.01, "largest_move_of_a_host_atom_Å": 0.28, "the_cell's_moment_μB": 0, "highest_filled_orbital": {"eV": -0.2, "percent_on_the_guest": 0}, "lowest_empty_orbital": {"eV": 2.13, "percent_on_the_guest": 0}}}}, "HSE06": {"moments_and_shares": "Hirshfeld's and Voronoi's, in our DFT code", "nearest_atoms_of_the_replaced_atom_Å": {"N": [2.04, 2.05, 2.05, 2.06, 2.14, 2.14]}, "by_charge": {"+1": {"is_settled": false, "nearest_atoms_Å": {"N": [2.34, 2.34, 2.35, 2.36, 2.44, 2.45]}, "guest_off_its_site_Å": 0.31, "largest_move_of_a_host_atom_Å": 0.79, "the_cell's_moment_μB": 0, "highest_filled_orbital": {"eV": -0.26, "percent_on_the_guest": 0}, "lowest_empty_orbital": {"eV": 2.09, "percent_on_the_guest": 0}}, "-3": {"is_settled": false, "nearest_atoms_Å": {"N": [2.2, 2.2, 2.29, 2.29, 2.34, 2.34]}, "guest_off_its_site_Å": 0.01, "largest_move_of_a_host_atom_Å": 0.28, "the_cell's_moment_μB": 0, "highest_filled_orbital": {"eV": -0.25, "percent_on_the_guest": 0}, "lowest_empty_orbital": {"eV": 2.83, "percent_on_the_guest": 0}}}}, "DD-RSH-CAM": {"moments_and_shares": "Hirshfeld's and Voronoi's, in our DFT code", "nearest_atoms_of_the_replaced_atom_Å": {"N": [2.04, 2.05, 2.05, 2.06, 2.14, 2.14]}, "by_charge": {"+1": {"is_settled": false, "nearest_atoms_Å": {"N": [2.35, 2.35, 2.35, 2.36, 2.44, 2.45]}, "guest_off_its_site_Å": 0.31, "largest_move_of_a_host_atom_Å": 0.79, "the_cell's_moment_μB": 0, "highest_filled_orbital": {"eV": -0.26, "percent_on_the_guest": 0}, "lowest_empty_orbital": {"eV": 2.21, "percent_on_the_guest": 0}}, "-3": {"is_settled": false, "nearest_atoms_Å": {"N": [2.19, 2.2, 2.29, 2.29, 2.34, 2.34]}, "guest_off_its_site_Å": 0.01, "largest_move_of_a_host_atom_Å": 0.28, "the_cell's_moment_μB": 0, "highest_filled_orbital": {"eV": -0.25, "percent_on_the_guest": 0}, "lowest_empty_orbital": {"eV": 2.87, "percent_on_the_guest": 0}}}}}, "structure": {"host": {"relaxed_in": "r²SCAN", "relaxed_by": "our DFT code", "cell": {"a": 3.872, "b": 10.262, "c": 10.298}, "sites": [["Ta", "4c", 0, 0.1966, 0.25], ["Ta", "8f", 0, 0.1334, 0.56], ["N", "4c", 0, 0.763, 0.25], ["N", "8f", 0, 0.047, 0.1187], ["N", "8f", 0, 0.3079, 0.0741]], "starting_structure": "a measured one from the Crystallography Open Database"}, "defect_in_r²SCAN": {"supercell_vectors_Å": [[0.0, -10.262, 0.0], [0.0, 0.0, 10.298], [-9.681, -5.131, 0.0]], "the_16_nearest_atoms_from_the_guest_by_charge_Å": {"+1, not settled": [["N", 0.01, -1.44, -1.81], ["N", 0.01, -1.45, 1.82], ["N", -2.04, 1.15, 0.0], ["N", 2.05, 1.15, 0.0], ["N", 0.0, 1.48, 1.95], ["N", 0.0, 1.48, -1.95], ["Ta", 0.0, -0.07, -3.18], ["Ta", 0.0, -0.07, 3.18], ["Ta", -1.94, 2.04, 1.89], ["Ta", -1.94, 2.04, -1.89], ["Ta", 1.96, 2.04, 1.9], ["Ta", 1.97, 2.04, -1.9], ["Ta", 0.01, -3.31, -1.8], ["Ta", 0.01, -3.31, 1.8], ["Ta", 3.85, 0.32, 0.0], ["Ta", -3.85, 0.32, 0.0]], "0, not settled": [["N", 0.01, -1.48, -1.76], ["N", 0.01, -1.48, 1.76], ["N", 2.05, 1.11, 0.0], ["N", -2.04, 1.12, 0.0], ["N", 0.0, 1.43, 1.97], ["N", 0.01, 1.43, -1.97], ["Ta", 0.0, -0.22, 3.21], ["Ta", 0.0, -0.22, -3.21], ["Ta", -1.92, 1.98, -1.91], ["Ta", -1.92, 1.99, 1.91], ["Ta", 1.94, 1.98, -1.91], ["Ta", 1.94, 1.98, 1.91], ["Ta", 0.01, -3.35, -1.8], ["Ta", 0.01, -3.35, 1.8], ["Ta", 3.85, 0.29, 0.0], ["Ta", -3.85, 0.29, 0.0]], "-3, not settled": [["N", 0.01, -1.61, -1.49], ["N", 0.02, -1.61, 1.49], ["N", 2.09, 0.9, 0.0], ["N", -2.09, 0.91, 0.0], ["N", 0.0, 1.25, 1.98], ["N", 0.01, 1.25, -1.98], ["Ta", -1.91, 1.73, -1.93], ["Ta", -1.91, 1.74, 1.93], ["Ta", 1.92, 1.73, 1.93], ["Ta", 1.93, 1.73, -1.93], ["Ta", 0.01, -0.68, 3.19], ["Ta", 0.01, -0.68, -3.19], ["N", -1.93, -0.06, -3.35], ["N", -1.93, -0.06, 3.35], ["N", 1.96, -0.06, -3.34], ["N", 1.96, -0.06, 3.34]]}}}, "notes": {"on all the methods": ["Charges from +1 to −3 were calculated, in a supercell of 80 atoms whose images lie 10.3 Å apart. There, at one mean-value k-point, away from Γ, VASP relaxed 86 defect structures with PBEsol, and then, with r²SCAN, the best at each charge that the defect held. A relaxation stops, often at its first step in the second functional, once it is predicted to gain under 4 meV more in the first or 8 meV in the second (16 after its first step), and that gain is counted. One that runs out of steps may have up to 50 meV left. The size correction (after Kumagai and Oba) uses a static permittivity of 34 to 57 by axis. Of the structures in PBEsol, 20 began from random distortions on the reported site, at charges of +1, 0 and −3, and ten of these came to no usable end. Where PBEsol left other forms near the best there, the lowest few were relaxed in r²SCAN too. That stage found no clearly lower state that is counted. Since the first supercell's size can decide between close structures, two more of them, at charges of +1 and 0, were relaxed in r²SCAN in a larger one too. No clearly lower state came of that. Each of two sites of Ta had its own search through the charges. The numbers here are for the site Ta1, on which the defect costs least in PBEsol at a charge of −3.", "The levels on the other site are only for information, and are from r²SCAN's energies in the first supercell, counted from HSE06's valence-band top. On Ta2 it costs 0.34 eV more in mid-gap, and has (+1/0) at 0.91 eV; (0/−3) unsettled at 1.03 eV. So a lower state on another site may have been missed.", "This Ca has no valence electron left to give once the defect's charge is −3, so at +1 the further holes are on the host's atoms.", "At a charge of +1 and 0 the larger supercell changed the energy by far more than is usual, so the two cells may have relaxed to different structures, and the energies and levels there are less sure.", "Only the nearest neighbours are listed, so longer bonds may be left out.", "An element's sites are numbered in the order in which the structure lists them.", "Every value leaves out spin–orbit coupling, which in r²SCAN hardly changes the host's gap.", "The host was relaxed with its symmetry kept. On a coarser k-mesh that both codes took, VASP's gap with the supercell's PAW files differs from our DFT code's in HSE06 by −0.074 eV (−3.2%), and in DD-RSH-CAM by −0.147 eV (−6.4%). The conduction-band bottom is set by our DFT code's gap, so depths below it from VASP's cells would change by as much against VASP's own.", "DD-RSH-CAM's share of exact exchange comes from the electronic permittivity in r²SCAN, and wasn't made self-consistent. Fitted to the screening in the random-phase approximation on r²SCAN's bands, its inverse range is 1.43 Å⁻¹.", "The search can still miss a lower structure. In 91 settled defects of a random sample, twelve further random starting structures at each charge that they held lowered the least energy at some Fermi level by over 0.1 eV in 11, in r²SCAN's first supercell. The median of those falls was 0.4 eV (17% of the gap), and the largest 1.9 eV. Counting unstable charges too, 27 of 424 states fell by over 0.1 eV. This record's values include no such further random structures.", "To scale any error here, 0.1 eV is 4.4% of this crystal's gap in HSE06. The tests and other runs of ours that the methods' notes cite mostly used earlier builds of the programs."], "on r²SCAN": ["Aligned by the mean electrostatic potential, HSE06's valence-band top lies 0.42 eV below r²SCAN's, and its conduction-band bottom 0.26 eV above r²SCAN's, whose gap is 1.58 eV with the supercell's settings. Unless it is said below, a deep level stays put while those edges move, so its depth changes by that edge's shift.", "With r²SCAN, VASP also relaxed the states that are stable or nearly so in a larger supercell, of 160 atoms whose images lie 12.9 Å apart, and corrected them likewise. That changed their energies by +0.66 eV at +1, +0.56 eV at 0, −0.28 eV at −1 and 0.00 eV at −3. The results include those changes, while the structures and the relaxation that follows a capture are the first cell's. Any other charge takes the change of the nearest one that was repeated. Counting from the valence-band top, the first cell alone gave (+1/0) at 1.02 eV; (0/−3) unsettled at 1.14 eV. A still larger cell might move (+1/0) by up to as much again, either way.", "At a charge of −3, it has 6 N at 2.19 to 2.34 Å, where Ta had 6 N at 2.05 to 2.14 Å. At a charge of 0, with one unpaired electron and 78% of the atoms' spin on two N, it has 6 N at 2.30 to 2.43 Å, where Ta had 6 N at 2.05 to 2.14 Å, and lies 0.3 Å off the site, and 2 N atoms have moved 0.7 Å away from the defect's site, and two N have formed a bond of 1.37 Å. At a charge of +1, it has 6 N at 2.32 to 2.45 Å, where Ta had 6 N at 2.05 to 2.14 Å, and lies 0.3 Å off the site, and 2 N atoms have moved 0.8 Å away from the defect's site, and two N have formed a bond of 1.26 Å.", "By these energies the crystal can't form from N₂ at 1000 K and 1 bar (−1.03 eV for N), so the growth that needs the least of that gas is taken, whether or not it is the best.", "The atoms then move, by 2.5 amu^½ Å in mass-weighted distance, and give 0.63 eV to phonons, so the emission peaks at 0.72 eV. Of that relaxation, 0.12 eV is the correction for the cell's size, mostly for the ions' polarisation beyond it. The motion and its forces are only those within the cell. By the forces that set off that motion, the phonons' mean energy is 88 meV. That makes the band 0.55 eV wide at half its height in the cold, and 0.57 eV at 300 K. The two states' parabolas cross 0.20 eV up, which is the classical barrier to capture without light. Any error in HSE06's gap passes into these energies. Stiff modes rule the phonons' mean energy, and far softer ones the atoms' motion, so that Huang–Rhys factor can't be trusted. In our tests of an earlier version of this method in GaN, emission peaks were 0.15 to 0.9 eV too low, or 4 to 26% of its gap.", "These further numbers aren't settled. By r²SCAN's own states, at +1, 0, −1 and −3, (0/−3) lies 0.95 eV above the valence-band top. At a charge of −2 the search for a trapped hole found one that is bound by 0.23 eV, but only 19% of it lies on its leading atom. The distortion that traps the hole costs 0.55 eV, so that its light would peak at 1.48 eV.", "The closed shell at a charge of −1 came out unstable beside a stable open one, from whose structure it may not have been started. So a lower form or spin of it may have been missed, and its energy and levels aren't settled. A charge of −2 may be stable too, since there is only a bound on its energy.", "These numbers aren't settled, and are only for information. The charges that came out stable are +1, 0 and −3. With the Fermi level at the valence-band top, the formation energy came out at 6.54 eV at a charge of −1. Counted from the valence-band top, the runs put the level (0/−3) at 0.95 eV.", "Its structure at a charge of −1 isn't described here, and may differ by bonds that are broken or made.", "The chemical potentials rest on energies at 0 K in r²SCAN, by our DFT code, of the elements, the host and any competing phases, each relaxed within its symmetry and searched for lower magnetic states in small cells. Those phases were picked from lists of known and predicted crystals by earlier calculations and learned potentials' estimates, so one may have been missed. Unmeasured cells that seem to be only the host with a little of the guest weren't counted.", "The potentials depend on a compound of which our lists have no measured structure. If it isn't really so stable, the defect would usually cost less."], "on HSE06": ["Our DFT code then relaxed the perfect cell and five of the defect's structures in HSE06, on the same lattice. The perfect cell's atoms moved by up to 0.01 Å, which gained 0.03 eV, and the defect's structures were given the same moves beforehand. The valence-band top and the gap of 2.27 eV are HSE06's by our DFT code for the crystal's own cell, whose atoms were relaxed likewise, but on a k-mesh and with its symmetry kept. That hardly changed the gap.", "The study in r²SCAN has these doubts. The closed shell at a charge of −1 came out unstable beside a stable open one, from whose structure it may not have been started. So a lower form or spin of it may have been missed, and its energy and levels aren't settled. A charge of −2 may be stable too, since there is only a bound on its energy. But for a further hole, the hybrid started only from its structures, so a level beside a charge of −1 isn't settled here either.", "At each structure's end our DFT code searched for a lower electronic state, with the net spin free. The atoms were held in that search, so it can miss a state that is lower only once they have moved. For the states that count it found none more than 0.03 eV lower.", "At a charge of +1 the defect was also relaxed from this hybrid's state at a charge of 0, with a further hole put on another N nearby, which gave no clearly lower state with that hole trapped.", "With r²SCAN, VASP also relaxed the states that are stable or nearly so in a larger supercell, of 160 atoms whose images lie 12.9 Å apart, and corrected them likewise. That changed their energies by +0.66 eV at +1, +0.56 eV at 0, −0.28 eV at −1 and 0.00 eV at −3. HSE06 wasn't run in that cell, and its energies at those charges are given the same changes. A still larger cell might move a level by up to as much again, either way. Any other charge takes the change of the nearest one that was repeated.", "As the Fermi level rises through the gap, the defect's charge seems to go from +1 to −3. (+1/−3) isn't settled: at a charge of −2, the search for a trapped hole found, as its lowest, one that has at most a quarter of its orbital on any one atom, and whose depth this method can't give. Whatever that state's energy, the charges −1 and −3 cross 0.56 eV above the valence-band top and 1.71 eV below the conduction-band bottom. The charge of +1 may not be stable at all, since the state at a charge of −2 may lie lower.", "Counting from the valence-band top, the study from r²SCAN's energies, in the same gap, has (+1/0) at 0.92 eV; (0/−3) unsettled at 0.95 eV. Not all of that study's levels are settled.", "At a charge of −3, it has 6 N at 2.20 to 2.34 Å, where Ta had 6 N at 2.05 to 2.14 Å. At a charge of +1, it has 6 N at 2.34 to 2.45 Å, where Ta had 6 N at 2.05 to 2.14 Å, and lies 0.3 Å off the site, and 2 N atoms have moved 0.8 Å away from the defect's site, and two N have formed a bond of 1.22 Å.", "The defect's own relaxation in HSE06 gained 0.11 eV at +1, 0.07 eV at 0, 0.04 eV at −1 and 0.01 eV at −3.", "The following capture's numbers are only for information, and aren't settled, since one of its two states isn't counted as stable. At a charge of +1 the defect can capture an electron from the conduction-band bottom, which frees 1.18 eV. The atoms then move, by 2.6 amu^½ Å in mass-weighted distance, and give 0.83 eV to phonons, so the emission peaks at 0.34 eV. Of that relaxation, 0.12 eV is the correction for the cell's size, mostly for the ions' polarisation beyond it. The motion and its forces are only those within the cell. By the forces that set off that motion, the phonons' mean energy is 109 meV, and so the Huang–Rhys factor is 7.6. That makes the band 0.71 eV wide at half its height in the cold, and 0.72 eV at 300 K. The two states' parabolas cross 0.04 eV up, which is the classical barrier to capture without light. Any error in HSE06's gap passes into these energies. This capture is at the level (+1/0), 1.09 eV above the valence-band top and 1.18 eV below the conduction-band bottom. That isn't among the levels above, since the state at a charge of 0 misses being stable by 0.01 eV where it comes nearest. In that state, with one unpaired electron and 71% of the atoms' spin on two N, it has 6 N at 2.31 to 2.44 Å, where Ta had 6 N at 2.05 to 2.14 Å, and lies 0.3 Å off the site, and 2 N atoms have moved 0.7 Å away from the defect's site, and two N have formed a bond of 1.33 Å.", "These further numbers aren't settled. By HSE06's own states, at +1, 0, −1 and −3, (+1/−3) lies 1.08 eV above the valence-band top."], "on DD-RSH-CAM": ["Our DFT code then relaxed the perfect cell and five of the defect's structures in DD-RSH-CAM, on the same lattice. The perfect cell's atoms moved by up to 0.01 Å, which gained 0.04 eV, and the defect's structures were given the same moves beforehand. The valence-band top and the gap of 2.31 eV are DD-RSH-CAM's by our DFT code for the crystal's own cell, whose atoms were relaxed likewise, but on a k-mesh and with its symmetry kept. That widened the gap by 0.01 eV. DD-RSH-CAM's share of exact exchange falls from 100% at short range to 11% at long range, which is the inverse of the crystal's electronic permittivity, and is half way between at 0.3 Å. Where a band edge is made of d levels whose shell isn't full, DD-RSH-CAM's gap can be far too wide: by 1 to 3 eV in the monoxides from MnO to NiO (Liu et al., 2020, J. Phys.: Condens. Matter 32, 015502). In our tests it is 0.7 eV too wide in TiO₂, whose shell is empty, and in LiCoO₂, whose cobalt has no moment, it is 6.5 eV where HSE06 gives 4.2.", "The study in r²SCAN has these doubts. The closed shell at a charge of −1 came out unstable beside a stable open one, from whose structure it may not have been started. So a lower form or spin of it may have been missed, and its energy and levels aren't settled. A charge of −2 may be stable too, since there is only a bound on its energy. But for a further hole, the hybrid started only from its structures, so a level beside a charge of −1 isn't settled here either.", "At each structure's end our DFT code searched for a lower electronic state, with the net spin free. The atoms were held in that search, so it can miss a state that is lower only once they have moved. For the states that count it found none more than 0.03 eV lower.", "At a charge of +1 the defect was also relaxed from this hybrid's state at a charge of 0, with a further hole put on another N nearby, which gave no clearly lower state with that hole trapped.", "With r²SCAN, VASP also relaxed the states that are stable or nearly so in a larger supercell, of 160 atoms whose images lie 12.9 Å apart, and corrected them likewise. That changed their energies by +0.66 eV at +1, +0.56 eV at 0, −0.28 eV at −1 and 0.00 eV at −3. DD-RSH-CAM wasn't run in that cell, and its energies at those charges are given the same changes. A still larger cell might move a level by up to as much again, either way. Any other charge takes the change of the nearest one that was repeated.", "As the Fermi level rises through the gap, the defect's charge seems to go from +1 to −3. (+1/−3) isn't settled: at a charge of −2, the search for a trapped hole found, as its lowest, one that has at most a quarter of its orbital on any one atom, and whose depth this method can't give. Whatever that state's energy, the charges −1 and −3 cross 0.66 eV above the valence-band top and 1.65 eV below the conduction-band bottom. The charge of +1 may not be stable at all, since the state at a charge of −2 may lie lower.", "Counting from the valence-band top, the study from r²SCAN's energies, in HSE06's gap of 2.3 eV, has (+1/0) at 0.92 eV; (0/−3) unsettled at 0.95 eV. Not all of that study's levels are settled.", "At a charge of −3, it has 6 N at 2.19 to 2.34 Å, where Ta had 6 N at 2.05 to 2.14 Å. At a charge of +1, it has 6 N at 2.35 to 2.45 Å, where Ta had 6 N at 2.05 to 2.14 Å, and lies 0.3 Å off the site, and 2 N atoms have moved 0.8 Å away from the defect's site, and two N have formed a bond of 1.21 Å.", "The defect's own relaxation in DD-RSH-CAM gained 0.13 eV at +1, 0.09 eV at 0, 0.08 eV at −1 and 0.01 eV at −3.", "The following capture's numbers are only for information, and aren't settled, since one of its two states isn't counted as stable. At a charge of 0 the defect can capture a hole from the valence-band top, which frees 1.20 eV. The atoms then move, by 2.6 amu^½ Å in mass-weighted distance, and give 0.80 eV to phonons, so the emission peaks at 0.40 eV. Of that relaxation, 0.11 eV is the correction for the cell's size, mostly for the ions' polarisation beyond it. The motion and its forces are only those within the cell. By the forces that set off that motion, the phonons' mean energy is 101 meV, and so the Huang–Rhys factor is 8.0. That makes the band 0.67 eV wide at half its height in the cold, and 0.68 eV at 300 K. The two states' parabolas cross 0.05 eV up, which is the classical barrier to capture without light. Any error in DD-RSH-CAM's gap passes into these energies. This capture is at the level (+1/0), 1.20 eV above the valence-band top and 1.11 eV below the conduction-band bottom. That isn't among the levels above, since the state at a charge of 0 misses being stable by 0.02 eV where it comes nearest. In that state, with one unpaired electron and 73% of the atoms' spin on two N, it has 6 N at 2.32 to 2.44 Å, where Ta had 6 N at 2.05 to 2.14 Å, and lies 0.3 Å off the site, and 2 N atoms have moved 0.7 Å away from the defect's site, and two N have formed a bond of 1.32 Å.", "These further numbers aren't settled. By DD-RSH-CAM's own states, at +1, 0, −1 and −3, (+1/−3) lies 1.14 eV below the conduction-band bottom."]}, "run_times": ["HSE06 single point, with a search for lower states, in our DFT code, 2 runs (80 atoms): 618 to 2,558 s each on 8 vCPUs (AMD EPYC, Intel Xeon).", "HSE06 relaxation, with a search for lower states, in our DFT code, 6 runs (80 atoms): 414 to 11,662 s each on 8 vCPUs (AMD EPYC, Intel Xeon).", "HSE06 band edges of the host in our DFT code (16 atoms): 33 s on 16 vCPUs (AMD EPYC).", "HSE06 relaxation of the host's own cell in our DFT code (16 atoms): 104 s on 8 vCPUs (AMD EPYC).", "HSE06 band edges of the host in our DFT code (16 atoms): 78 s on 8 vCPUs (AMD EPYC).", "DD-RSH-CAM single point, with a search for lower states, in our DFT code, 2 runs (80 atoms): 438 to 937 s each on 8 vCPUs (AMD EPYC).", "DD-RSH-CAM relaxation, with a search for lower states, in our DFT code, 6 runs (80 atoms): 778 to 10,340 s each on 8 vCPUs (AMD EPYC, Intel Xeon).", "DD-RSH-CAM band edges of the host in our DFT code (16 atoms): 43 s on 16 vCPUs (AMD EPYC).", "DD-RSH-CAM relaxation of the host's own cell in our DFT code (16 atoms): 138 s on 8 vCPUs (AMD EPYC).", "DD-RSH-CAM band edges of the host in our DFT code (16 atoms): 245 s on 8 vCPUs (Intel Xeon).", "HSE06 single point of a reference in our DFT code, 2 runs (1 atoms): 14 to 34 s each on 8 vCPUs (AMD EPYC).", "r²SCAN single point, with a search for lower states, in our DFT code, 4 runs (80 atoms): 58 to 175 s each on 8 vCPUs (AMD EPYC).", "r²SCAN single point of a reference in our DFT code, 2 runs (1 atoms): 3 to 5 s each on 8 vCPUs (AMD EPYC)."]}